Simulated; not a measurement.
{"formula": "Mg2PuOsO8", "space_group": "Cmmm", "property": "magnetic ground state among collinear orders", "method": {"name": "r²SCAN", "program": "dft", "known_error": "On compounds of Ce, Yb and the actinides in our tests, it told rightly whether a magnet has a net moment or is an antiferromagnet in 29 of 41, and gave moments to 30 of 43 that have no magnetic order."}, "notes": ["The moments are spins alone, and a site's is that within a sphere whose radius is about 0.4 of its atom's shortest bond. That holds only a third to three quarters of a 4d or 5d ion's spin.", "A label such as O1 counts that element's sites, in the structure's order.", "A partly filled 5f shell has several states in r²SCAN, and a calculation can end in one that is up to 0.1 eV per atom above the lowest, with another gap and another ranking of the magnetic orders.", "The moments on plutonium are the spins alone, without the orbital moment, which opposes the spin and is usually as large or larger. The real moments on plutonium, and their order, may be quite different, or they may vanish.", "r²SCAN puts the filled 5f levels of plutonium too high and the empty ones too low, so the real gap may be much wider than r²SCAN's, as it was by 1.5 to 2 eV in our tests of three dioxides."], "caution": "Some of these results are doubtful; see the notes after them.", "structure": {"cell": {"a": 6.454, "b": 6.64, "c": 6.525}, "sites": [["Mg", "4k", 0, 0, 0.2616], ["Pu", "2b", 0.5, 0, 0], ["Os", "2c", 0.5, 0, 0.5], ["O", "4g", 0.1995, 0, 0], ["O", "4h", 0.2179, 0, 0.5], ["O", "8n", 0, 0.3069, 0.2839]], "relaxed_in": "r²SCAN", "starting_structure": "a calculated one from the Alexandria database"}, "values": {"magnetic_order": "antiferromagnetic", "kind_of_order_is_decided_in_this_method": true, "net_moment_μB_per_formula_unit": 0.0, "site_moments_μB": {"Pu": [2.71, -2.71], "Os": [0.37, -0.37], "O1": [0.12, -0.12], "O3": [0.05, -0.05]}, "list_of_orders": [{"order": "spins opposed in half of the Os–Pu pairs at 3.23 Å and half of the Pu–Pu pairs at 4.65 Å", "energy_meV_per_magnetic_atom": -22}, {"order": "spins opposed in all of the Os–Pu pairs at 3.23 Å and half of the Pu–Pu pairs at 4.65 Å", "energy_meV_per_magnetic_atom": -16.2}, {"order": "spins opposed in half of the Os–Pu pairs at 3.23 Å and none of the Pu–Pu pairs at 4.65 Å", "energy_meV_per_magnetic_atom": -8.9}, {"order": "the ground state's order (spins opposed in none of the Os–Pu pairs at 3.23 Å and half of the Pu–Pu pairs at 4.65 Å)", "energy_meV_per_magnetic_atom": -6.5}, {"order": "Os opposed to Pu (spins opposed in all of the Os–Pu pairs at 3.23 Å and none of the Pu–Pu pairs at 4.65 Å)", "energy_meV_per_magnetic_atom": 0}]}, "ground_state": {"method": "r²SCAN", "program": "dft", "energy_above_hull_meV_per_atom": 30}, "notes_on_the_results": {"notes": ["By their coarse meshes of k-points, the list's energies can be several meV off.", "Spins are opposed in half of the Pu–Pu pairs at 4.63 Å and in all at 6.45 Å. The spins form alternating (110) layers, 4.6 Å apart.", "This is the lowest state found from ten collinear starts. The list's distances and energies, per Pu, are from rougher runs with fewer k-points, on the structure relaxed from parallel spins. With the two compared states relaxed and with the full k-points, this state lies 11.1 meV per Pu below parallel spins. The order that is lowest in the list ends 7.3 meV per Pu above this one. The list leaves out further states, from −4.2 up.", "In its magnetic order, a distortion shifts atoms by up to 0.01 Å, which is averaged out in the structure that is given.", "Its bands and formation energy have no values with spin–orbit coupling, since the run with it ended with other moments than the run without, which may or may not be the coupling's doing.", "The sizes of their spin moments in μB with the coupling, and in brackets without it, are: Pu 2.41 (2.71), Os 0.34 (0.37).", "The ground state leaves out spin–orbit coupling, which is strong on Os, and can change or remove the moments, and with them the order and any gap."]}}